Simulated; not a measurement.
{"formula": "Fe2O3", "space_group": "R-3c", "property": "relaxed structure and ground state", "method": {"name": "LAK", "program": "VASP 6.6.1", "in_general": "The crystal is relaxed with density functional theory in VASP, a plane-wave PAW code, using LAK, a meta-GGA functional, with spin. DFT starts from a learned potential's guess (PET-MAD or PET-OMat) where that lies near the starting structure, and from the starting structure too where the guess goes far. A few collinear magnetic orders are tried wherever a moment survives, and the relaxation keeps the starting symmetry unless such an order lowers it. All this is at 0 K, for perfectly ordered crystals, without zero-point energy, spin–orbit coupling, a Hubbard U or long-range dispersion forces. VASP gives the energies, forces and stresses, and our own optimiser moves the atoms and the cell, with the stress corrected for the finite cutoff."}, "values": {"volume_Å3_per_atom": 10.26, "density_g_per_cm3": 5.17, "formation_energy_eV_per_atom": -1.85, "band_gap_eV": 1.93, "least_direct_gap_eV": 1.95, "magnetic_order": "antiferromagnetic", "net_spin_moment_μB_per_formula_unit": 0.0, "largest_atomic_spin_moment_μB": 3.83}, "structure": {"cell": {"a": 5.056, "c": 13.909}, "sites": [["Fe", "12c", 0, 0, 0.1444], ["O", "18e", 0.3071, 0, 0.25]], "relaxed_in": "LAK", "starting_structure": "a measured one from the Crystallography Open Database", "before_relaxation": {"space_group": "R-3c", "cell": {"a": 5.036, "c": 13.747}, "sites": [["Fe", "12c", 0, 0, 0.1448], ["O", "18e", 0.3061, 0, 0.25]]}}, "measured": ["Measured at an unlisted temperature: a = 5.036 Å and c = 13.747 Å (Maslen et al., Acta Crystallographica B, 1994; COD 2101167). The relaxed volume is 2.0% larger. In the measured cell, the relaxed fractional coordinates put every atom within 0.01 Å of its measured place."], "notes_on_the_results": {"notes": ["Relaxed Fe₂O₃: space group R-3c, 10 atoms in the primitive cell, 10.26 Å³ per atom, 5.17 g/cm³", "Neighbours: Fe has 6 O (3 at 1.95 and 3 at 2.14 Å) [FeO₆ octahedron, angles 78 to 102°]. O has 4 Fe (2 at 1.95 and 2 at 2.14 Å). The shortest Fe–Fe distance is 2.94 Å.", "Formation energy: −1.850 eV per atom, from ferromagnetic bcc Fe (space group Im-3m) and O₂ molecules.", "Magnetism: antiferromagnetic, with no net moment. Spins are opposed in all of the Fe–Fe pairs at 2.94 Å and in none at 2.98 Å. The moments within atomic spheres, whose radii are about 0.4 of each atom's shortest bond and so grow with it, are Fe ±3.83 μB.", "This is the lowest state found from 12 collinear starts. On the structure relaxed from parallel spins, rougher runs with fewer k-points give the states these energies in meV per Fe, by the share of Fe–Fe pairs that are opposed: this order (all at 2.92 Å, none at 3.03 Å and all at 3.76 Å), −296; none at 2.92 Å, 2/3 at 3.03 Å and 2/3 at 3.76 Å, −194; none at 2.92 Å, all at 3.03 Å and all at 3.76 Å, −171; half at 2.92 Å, none at 3.03 Å and half at 3.76 Å, −159; parallel, 0. With each relaxed and with the full k-points, this state lies 317 meV per Fe below parallel spins. The list leaves out further states, from −157 up.", "Band gap (LAK): 1.93 eV, indirect, from a point near k = (0.19, 0.38, 0.1) to a point near k = (0.25, 0.33, 0.46). The least direct gap is 1.95 eV, at a point near k = (0.16, 0.4, 0.09). Here k is in the reciprocal axes of the conventional cell."]}, "run_times": {"this_calculation": ["VASP, LAK single point, 11 runs: from 2.2 min (10 atoms, 108 k-points, light settings) to 11 min (10 atoms, 6×6×6 k-mesh, spin-polarised) on 4 vCPUs (AMD EPYC), summing to 51 min.", "VASP, LAK single point, 5 runs (spin-polarised): from 4.0 min (10 atoms, 6×6×6 k-mesh) to 5.9 min (20 atoms, 54 k-points, light settings) on 16 vCPUs, summing to 27 min.", "The learned potential PET-OMat, finite-difference Hessian to precondition DFT's relaxation, 2 runs (10 atoms): 6 to 7 s each on 4 vCPUs (AMD EPYC).", "VASP, LAK relaxation, 2 runs (10 atoms, spin-polarised, 4 steps): 8.6 min (4×4×4 k-mesh) and 9.3 min (98 k-points) on 16 vCPUs (AMD EPYC).", "VASP, LAK single point with band energies (10 atoms, 6×6×6 k-mesh, bands at 261 k-points, spin-polarised): 17 min on 16 vCPUs (AMD EPYC).", "Together these used 20 vCPU-hours."]}}